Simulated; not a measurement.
{"formula": "NbW3S8", "space_group": "Pmm2", "property": "orbital make-up of the electronic states", "method": {"name": "r²SCAN+rVV10, with Löwdin's projections of the states", "program": "our DFT code", "known_error": "In our tests on 61 crystals, our DFT code and VASP agreed within 0.05 eV on a centre and 1 point on a share nine times in ten, but another choice of orbitals often changes a share by 10 to 60% of itself, and typically moves a centre by 0.1 eV, or by 0.3 for an early metal's d and 0.7 for a metal's p."}, "notes": ["Our DFT code projects the states on free atoms' orbitals, made orthogonal by Löwdin's method, and our own script averages over energy, so counts and shares are approximate.", "A shell's centre is the mean energy of the middle 80% of its filled states, over all its element's atoms, and its marks are the means around their 10% and 90% points. Its count includes its share of the bonds, so a formally empty shell has one too.", "Energies are from the Fermi level, and states are counted down to −17 eV. A shell may have gaps between its marks, so its centre is a mean and needn't be a level. Weight in a distant band can pull a mark far out, and the centre too.", "Densities of states are of both spins, and are converged to about 5%, except beside narrow peaks and in dips. Those at the Fermi level are averaged over about 0.1 eV, so beside a steep edge they take in its tail.", "The rest of the states lies in shells that aren't named, such as most elements' outer s, or in no orbital, as between the atoms. Most metals' empty p shells aren't projected on, so their neighbours' counts and shares take in part of that weight.", "These states are calculated without spin–orbit coupling, which would split W 5d."], "values": {"filled_shells": {"Nb 4d": {"electrons_per_atom": 4.1, "centre_eV": null, "lower_mark_eV": null, "upper_mark_eV": -0.3}, "W 5d": {"electrons_per_atom": 4.9, "centre_eV": null, "lower_mark_eV": null, "upper_mark_eV": -0.7}, "S 3p": {"electrons_per_atom": 4.3, "centre_eV": -3.57, "lower_mark_eV": -6.0, "upper_mark_eV": -1.4}}, "states_at_the_fermi_level_per_eV_per_atom": 0.21, "mean_states_per_eV_per_atom_in_ranges_from_the_fermi_level": {"−1.5 to 0 eV": 0.49, "−0.3 to 0 eV": 0.32, "0 to 0.3 eV": 0.18, "0 to 1.5 eV": 0.059}, "shares_at_the_fermi_level_percent": {"W 5d": 36, "Nb 4d": 34, "S 3p": 26, "the rest": 5}, "states_at_the_fermi_level_per_eV_per_atom_of_its_element": {"Nb 4d": 0.86, "W 5d": 0.3, "S 3p": 0.081}}, "structure": {"cell": {"a": 3.214, "b": 12.32, "c": 5.574}, "sites": [["Nb", "1a", 0, 0, 0], ["W", "1b", 0, 0.5, 0.3382], ["W", "1c", 0.5, 0, 0.5094], ["W", "1d", 0.5, 0.5, 0.8382], ["S", "2g", 0, 0.1253, 0.3434], ["S", "2g", 0, 0.3746, 0.0049], ["S", "2h", 0.5, 0.1285, 0.8336], ["S", "2h", 0.5, 0.3746, 0.5049]], "relaxed_in": "r²SCAN+rVV10", "starting_structure": "a calculated one from the Materials Project"}, "ground_state": {"method": "r²SCAN+rVV10", "program": "our DFT code", "energy_above_hull_meV_per_atom": 12, "magnetic_order": "none"}, "notes_on_the_results": {"notes": ["Part of Nb 4d lies far down, among the s bands, which pull its lower mark down to −9.5 eV, and can pull its centre too, which comes out at −3.09 eV, so neither is given as a value.", "Part of W 5d lies far down, among the s bands, which pull its lower mark down to −9.1 eV, and can pull its centre too, which comes out at −3.52 eV, so neither is given as a value.", "Within 1.5 eV of the Fermi level the density of states, per eV and atom and averaged over about 0.1 eV, is highest (0.81) at −1.30 eV. Unaveraged, it is under 0.002, as in a gap or a very light band, from about +0.92 to +1.37 eV.", "The remaining notes are on the crystal's structure and ground state.", "The ground state's Fermi level lies about 0.9 eV below a gap of about 0.5 eV, with 1 hole between them for every 12 atoms."]}, "run_times": {"this_property": ["Our DFT code, r²SCAN+rVV10 single point with density of states (12 atoms, 231 k-points, 1,440-point k-mesh for the density of states): 56 s on 16 vCPUs (AMD EPYC)."]}}